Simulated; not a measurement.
{"formula": "La3IrC4", "space_group": "C2/m", "property": "optical response and colour of a metal", "method": {"name": "r²SCAN", "program": "dft", "known_error": "In our tests on 21 metals, its reflectance near 633 nm missed the measured one by 4 percentage points in the median, but by 19 to 28 in copper, TiN and AuAl₂, and in an earlier test by 38 in VN."}, "notes": ["The spectrum is that of independent particles, without local fields or spin–orbit coupling. The free electrons' damping isn't calculated, but taken as 0.1 eV. The transitions between bands are smeared by 0.1 eV, and their lifetimes, which would smooth peaks and dips, are left out.", "A reflectance is a flat surface's at normal incidence, and the colour is that of its mirror reflection in daylight. They and ε are means over polarisations. The film is free-standing and has that mean ε, and the sunlight is AM1.5G. The sphere is far smaller than the wavelength, and a value for a range is a mean over photon energy. The dip is the lowest clear local minimum from 390 to 750 nm, and its place is only rough.", "r²SCAN misplaces the f levels of La, so the transitions from or to them are unreliable.", "The lowest plasmon is taken as the first energy at which ε₁ rises through zero with an ε₂ under 2, or under 5 if that zero is sharp. The strongest peak of energy loss can lie far higher. Over 8 eV ε₁ often grazes zero, so the plasmon can be many eV wide, and another zero could have counted. Its energy hasn't been tested against measurement."], "values": {"unscreened_plasma_energy_of_free_electrons_eV": 2.12, "least_unscreened_plasma_energy_over_polarisations_eV": 1.74, "polarisation_of_plasmon_and_onset": "in the direction in which the crystal conducts best", "lowest_plasmon_eV": 11.0, "interband_onset_eV": null, "reflectance_percent": {"450 nm": 36, "550 nm": 37, "633 nm": 47, "650 nm": 48}, "permittivity_at_633_nm": {"ε1": -1.5, "ε2": 9.3}, "dip_in_reflectance": {"wavelength_nm": 520, "reflectance_percent": 33}, "interband_ε2": {"0.5 eV": 47, "0.75 eV": 42, "1 eV": 39, "1.25 eV": 31, "1.5 eV": 18, "2 eV": 9.0, "3 eV": 9.8, "5 eV": 6.1}, "plasmonic_quality_−ε1/ε2_at_633_nm": 0.17, "colour_CIELAB": {"L*": 68, "a*": 9, "b*": 4, "C*": 10}, "sunlight_absorbed_by_an_opaque_piece_percent": 50, "daylight_through_a_10_nm_film_percent": 46, "width_of_hyperbolic_range_eV": 0.0, "absorption_of_a_small_sphere_in_water_um2_per_um3": {"400 to 700 nm": 20, "700 to 1350 nm": 6.8}, "mean_interband_ε2_from_800_to_2500_nm": 35}, "structure": {"cell": {"a": 16.854, "b": 3.888, "c": 4.46, "beta": 98.91}, "sites": [["La", "2a", 0, 0, 0], ["La", "4i", 0.1752, 0, 0.7122], ["Ir", "2d", 0, 0.5, 0.5], ["C", "4i", 0.3301, 0, 0.7749], ["C", "4i", 0.3993, 0, 0.6685]], "relaxed_in": "r²SCAN", "starting_structure": "a guess, made by putting other elements into a known structure and scaling its cell"}, "ground_state": {"method": "r²SCAN", "program": "dft", "energy_above_hull_meV_per_atom": 4, "magnetic_order": "none"}, "notes_on_the_results": {"notes": ["The free electrons' plasma energy is 2.12 eV (2.7 at 24° from a, 1.8 along b and 1.7 at 33° from c). The plasmon is given for light polarised in the direction in which the crystal conducts best. That polarisation's ε₁ first rises through zero at 0.28 eV, but with an ε₂ of 107 that is too damped to count as a plasmon. The lowest zero that is sharp, or has little loss, is the plasmon at 11.00 eV.", "Up to 8 eV, the mean ε₂ of the transitions between bands has a local peak of 10 at 3.1 eV. For light polarised in the direction in which the crystal conducts best, the ε₂ of the transitions between bands is already over 1 at 0.3 eV, the lowest energy that is looked at, so no onset is given. A clear window, in which it stays under 1 just above the plasmon, is looked for only where the plasmon lies under 5 eV.", "At 633 nm, by axis, ε is −9.8 + 9.5i at 4° from a, 2.6 + 8.4i along b and 2.7 + 9.9i nearly perpendicular to the ab plane. Depending on the polarisation, the reflectance runs from 34 to 66%, a contrast of 32 points.", "Between 0.5 and 5 eV, a small sphere of it in water absorbs with its most prominent peak at 2.24 eV, where its cross-section for each volume is 24 μm² per μm³ and ε is −2.4 + 6.2i for the polarisation that absorbs most. By 5 eV that cross-section has risen further, to 57. The sphere's plasmon needs ε₁ near −3.5 and a small ε₂.", "From 3.10 eV to 5.62 eV, ε₁ is negative for one polarisation and positive for another, and that is the widest of several such stretches. But to count as hyperbolic it has to be larger in size than ε₂ in both, and no such range is 0.05 eV wide. Within that stretch it comes nearest at 3.36 eV, where ε is −4.6 + 11i at 24° from a and 3.2 + 6.3i at 33° from c."]}, "run_times": {"this_property": ["r²SCAN single point with independent-particle optics (8 atoms, 432 k-points, 118 bands, k·p interpolation between the k-points): 1.9 min on 4 vCPUs (Intel Xeon)."]}}